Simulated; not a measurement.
{"formula": "SrPd2S4", "space_group": "P2_1/m", "property": "Bader charges", "method": {"name": "r²SCAN, with Bader's analysis of the density", "program": "our DFT code", "known_error": "In our tests on over 100 crystals, our DFT code's and VASP's mean charges of an element differed by 0.01 e in the median, and by about 0.3 e at most, in perchlorates, where our DFT code's match a calculation with all the electrons."}, "notes": ["Sites are numbered by element in the order of the structure's list, and are given only where an element's atoms differ by 0.05 e or more.", "A Bader charge is not an oxidation state: in a salt it's usually smaller, and in an alloy it also counts how the atoms share the space.", "Our own script averages the atoms' charges, and gives any maximum of the density on a bond between two like atoms of a non-metal or metalloid to those atoms."], "values": {"mean_charges_e": {"Sr": 1.58, "Pd": 0.34, "S": -0.57}, "charges_of_unlike_sites_e": {"Pd1": 0.31, "Pd2": 0.37, "S1": -0.33, "S2": -0.65, "S3": -0.64}, "mean_basin_volumes_Å3": {"Sr": 19.5, "Pd": 18.9, "S": 22.9}}, "structure": {"cell": {"a": 6.554, "b": 6.784, "c": 7.04, "beta": 108.08}, "sites": [["Sr", "2e", 0.3024, 0.25, 0.5035], ["Pd", "2a", 0, 0, 0], ["Pd", "2e", 0.522, 0.25, 0.0105], ["S", "2e", 0.0361, 0.25, 0.7827], ["S", "2e", 0.8091, 0.25, 0.4994], ["S", "4f", 0.3701, 0.0083, 0.1585]], "relaxed_in": "r²SCAN", "starting_structure": "a calculated one from the Open Quantum Materials Database"}, "ground_state": {"method": "r²SCAN", "program": "our DFT code", "energy_above_hull_meV_per_atom": 38, "magnetic_order": "none"}, "notes_on_the_results": {"notes": ["The remaining notes are on the crystal's structure and ground state.", "At its size, the gap in r²SCAN is typically 20 to 40% too narrow, by our tests, and can be under half the real one."]}, "run_times": {"this_property": ["Our DFT code, r²SCAN single point with Bader charges (14 atoms, 150 k-points): 11 s on 16 vCPUs (AMD EPYC)."]}}